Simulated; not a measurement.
{"series": "Single impacts of Ar at 50 eV on amorphous SiO₂ with 4.1 Si–CH₃ per nm², along the normal", "what_changes": "the aim", "about": "These values are gathered from the members' own records, and the series may have further members that aren't given here. A pair of members is compared in the methods that have both. The methods disagree on it if two put it in opposite orders, each by more than any stated margin, and it's otherwise too close to tell if one is within that margin. Signs are counted likewise. A percentage is null where the mean size is within the margin. Agreement between methods doesn't show that they're right.", "quantities": [{"quantity": "the share of its energy that the projectile takes away, in %", "methods_and_checks": ["Each value is from one trajectory of a neutral atom into a slab at rest, by Born–Oppenheimer dynamics in VASP in the functional that is named. It hasn't been checked against measurements. The periodic cells are small, which can change what leaves and the damage. Such cells were tested against much larger ones with Ar, on a learned potential. Where either cell lost an atom off its top, both lost as many in about 70%. The counts of broken bonds differed by 28% of their mean. Bonds are judged by distance."], "members": [{"member": "a point 0.1 Å from the highest Si atom", "note": "In r²SCAN: The Ar is reflected, and keeps 2.88 eV (5.8% of its energy). Knocked off the top: CH₃. The impact reaches the slab's back, so the slab wasn't relaxed. Its own record lists a doubt.", "r²SCAN": 5.8}, {"member": "a point 0.1 Å from the middle of the widest gap between the top atoms", "note": "In r²SCAN: The Ar is reflected, and keeps 1.37 eV (2.7% of its energy). Knocked out through the back: O. The impact reaches the slab's back, so the slab wasn't relaxed. Its own record lists a doubt.", "r²SCAN": 2.7}, {"member": "point 1 of an evenly scattered sequence", "note": "In r²SCAN: The Ar goes right through the slab, and keeps 3.04 eV (6.1% of its energy). Nothing else leaves within 342 fs. No bond is left broken or new. Its own record lists a doubt."}]}, {"quantity": "the projectile's greatest depth beneath the host's highest atom, in Å", "methods_and_checks": ["Each value is from one trajectory of a neutral atom into a slab at rest, by Born–Oppenheimer dynamics in VASP in the functional that is named. It hasn't been checked against measurements."], "members": [{"member": "a point 0.1 Å from the highest Si atom", "note": "Its own record lists a doubt.", "r²SCAN": -0.6}, {"member": "a point 0.1 Å from the middle of the widest gap between the top atoms", "note": "Its own record lists a doubt.", "r²SCAN": 4.16}, {"member": "point 1 of an evenly scattered sequence", "note": "It goes right through the slab. Its own record lists a doubt."}]}, {"quantity": "the greatest kinetic energy of any of the slab's atoms, in eV", "methods_and_checks": ["Each value is from one trajectory of a neutral atom into a slab at rest, by Born–Oppenheimer dynamics in VASP in the functional that is named. It hasn't been checked against measurements."], "members": [{"member": "a point 0.1 Å from the highest Si atom", "note": "Its own record lists a doubt.", "r²SCAN": 13.25}, {"member": "a point 0.1 Å from the middle of the widest gap between the top atoms", "note": "Its own record lists a doubt.", "r²SCAN": 17.43}, {"member": "point 1 of an evenly scattered sequence", "note": "Its own record lists a doubt.", "r²SCAN": 6.18}]}, {"quantity": "the potential energy at the step with the greatest force on the projectile, in eV", "methods_and_checks": ["Single points in VASP on structures from one r²SCAN trajectory for each member, counted from the slab at rest and the projectile far away. All the methods share those structures, and what an impact leaves is partly chance, so their agreement doesn't make a jump between members a trend. No such energy has been checked against a measurement."], "members": [{"member": "a point 0.1 Å from the highest Si atom", "note": "Its own record lists a doubt.", "r²SCAN": 24.24, "r²SCAN+rVV10": 24.09, "PBEsol": 23.42, "RPBE": 24.93}, {"member": "a point 0.1 Å from the middle of the widest gap between the top atoms", "note": "Its own record lists a doubt.", "r²SCAN": 20.92, "r²SCAN+rVV10": 20.73, "PBEsol": 20.07, "RPBE": 21.75}, {"member": "point 1 of an evenly scattered sequence", "note": "Its own record lists a doubt.", "r²SCAN": 10.43, "r²SCAN+rVV10": 10.23, "PBEsol": 9.79, "RPBE": 11.25}], "agreement": {"margin": 0.2, "all methods": {"on_each_member's_sign": {"agree": 3, "disagree": 0}, "on_each_pair's_order": {"agree": 3, "disagree": 0}}, "r²SCAN+rVV10 against r²SCAN": {"on_each_member's_sign": {"agree": 3, "disagree": 0}, "on_each_pair's_order": {"agree": 3, "disagree": 0}, "mean_difference": -0.18, "mean_absolute_difference_as_percent_of_the_mean_size": 1.0, "mean_absolute_difference_in_changes_between_members_as_percent_of_their_mean_size": 0.4}, "PBEsol against r²SCAN": {"on_each_member's_sign": {"agree": 3, "disagree": 0}, "on_each_pair's_order": {"agree": 3, "disagree": 0}, "mean_difference": -0.77, "mean_absolute_difference_as_percent_of_the_mean_size": 4.2, "mean_absolute_difference_in_changes_between_members_as_percent_of_their_mean_size": 1.5}, "RPBE against r²SCAN": {"on_each_member's_sign": {"agree": 3, "disagree": 0}, "on_each_pair's_order": {"agree": 3, "disagree": 0}, "mean_difference": 0.78, "mean_absolute_difference_as_percent_of_the_mean_size": 4.2, "mean_absolute_difference_in_changes_between_members_as_percent_of_their_mean_size": 1.0}}}]}